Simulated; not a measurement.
{"formula": "LaGa3", "space_group": "P6_3/mmc", "property": "plasma frequency and Fermi velocity", "method": {"name": "r²SCAN", "program": "The DFT code and BoltzTraP2 26.3.1", "known_error": "In our tests on 28 metals, its plasma frequencies missed the measured ones by 13% in the median and were mostly too high, most of all in the magnets Fe and FeSn, at 1.7 and 2.6 times the measured."}, "notes": ["BoltzTraP2 interpolated the bands from 4263 irreducible k-points. The sums over the Fermi surface are at 300 K, without spin–orbit coupling. The plasma frequency is Drude's, unscreened. All electrons are taken to have one mean free path λ, which isn't calculated. Correlations that make electrons heavier are left out."], "structure": {"cell": {"a": 6.652, "c": 4.515}, "sites": [["La", "2c", "1/3", "2/3", 0.25], ["Ga", "6h", 0.8629, 0.7258, 0.25]], "relaxed_in": "r²SCAN", "starting_structure": "a calculated one from the Open Quantum Materials Database"}, "values": {"plasma_frequency_eV": 3.88, "rms_fermi_velocity_1e5_m_per_s": 6.52, "resistivity_times_mean_free_path_1e-16_ohm_m2": 22.7, "lowest_plasma_frequency_eV": 2.89, "highest_plasma_frequency_eV": 5.34, "resistivity_times_mean_free_path_along_best_axis_1e-16_ohm_m2": 12.8, "resistivity_times_mean_free_path_along_worst_axis_1e-16_ohm_m2": 37.2}, "ground_state": {"method": "r²SCAN", "program": "dft", "energy_above_hull_meV_per_atom": 27, "magnetic_order": "none"}, "notes_on_the_results": {"notes": ["The plasma frequency is 2.89 eV in the ab plane and 5.34 along c, with a root mean square of 3.88. On their own k-mesh, these sums have 0.29 states per eV and atom at the Fermi level.", "The resistivity times λ is 37.2 × 10⁻¹⁶ Ω m² in the ab plane and 12.8 along c, with a harmonic mean of 22.7.", "The remaining notes are on the crystal's structure and ground state.", "The crystal lies 27 meV per atom above another structure of this formula, one built by analogy with a form of PrZn₃, in space group C2/m."]}, "run_times": {"this_property": ["r²SCAN single point with band energies, 2 runs (8 atoms, 324 k-points): 10 s (bands at 48 k-points) and 15 s (bands at 112 k-points) on 4 vCPUs (AMD EPYC).", "r²SCAN single point with band energies, 10 runs (8 atoms, 324 k-points): from 9 s (bands at 320 k-points) to 38 s (bands at 2,132 k-points) on 16 vCPUs, summing to 3.0 min.", "BoltzTraP2, band interpolation and Boltzmann transport, 5 runs (8 atoms, 5 bands): from 8 s (48 irreducible k-points) to 34 s (1,680 irreducible k-points) on 4 vCPUs (AMD EPYC), summing to 72 s.", "BoltzTraP2, band interpolation and Boltzmann transport (8 atoms, 5 bands, 4,263 irreducible k-points): 2.2 min on 32 vCPUs (AMD EPYC).", "Together these used 2.1 vCPU-hours."]}}